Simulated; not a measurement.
{"material": "amorphous Sm₀.₆Y₀.₄O₁.₅ on GaN", "family": "amorphous insulators on GaN and silicon carbide", "design": {"channel": "GaN", "host": "Sm", "guest": "Y", "share": 0.4, "nitrogen": 0}, "what": "one periodic stack of amorphous Sm₀.₆Y₀.₄O₁.₅ and GaN(0001), with two interfaces", "formula": "Ga120Sm24Y16H18N120O69", "method": "Quenched from the melt with the learned potential PET-MAD, and partly relaxed in r²SCAN (our DFT code) with the channel's inner planes held. The barriers use this stack's line-up, HSE06 edges for the channel, and dielectric-dependent PBE0 edges for the vibrating glass. The channel is two mirrored halves, whose backs are capped with hydrogen and face each other across a gap.", "check_against_measurements": {"summary": "Barriers for holes were compared with 18 photoemission values from three groups, mostly of simple oxides on GaN. A change of insulator within one group's values was 0.63 eV off, against 1.03 eV for predicting no change, but among the metal oxides alone it was hardly better than predicting no change. Barriers for electrons failed the same check (1.6 eV off, no better than no change), and oxynitrides, the interface's own dipole and the other properties are unchecked.", "properties": {"barrier for holes": {"bar": "missed, with an error in a change of 0.63 eV, where 0.5 was allowed and predicting no change gives 1.03", "least_change_taken_as_resolved": "0.65 eV"}}, "failed": {"barrier for electrons": "an error in a change of 1.63 eV, against a bar of 0.50 and 1.60 for predicting no change"}}, "caveats": ["The learned potential treated Sm as Y. DFT has Sm with its 4f shell in the core, so the edges leave out any 4f levels.", "The hybrid's gaps of these glasses can miss those of real films by about 2 eV either way. Silica's is 9.9 eV against a measured 8.9 (Afanas'ev and Stesmans, 2000), and MgO's barriers on GaN are 2.3 eV for holes and 0.1 for electrons, against a measured 1.2 and 2.8 (Supardan and colleagues, 2019)."], "caution": "Some of these results are doubtful; see the notes after them.", "quench_ps": 13.8, "barriers_ev": {"electrons": 1.149, "holes": 0.852}, "r2scan_gap_at_one_k_point_ev": 2.02, "largest_force_left_ev_angstrom": 0.268, "structure_from_learned_potential": {"lattice_angstrom": [[9.567, 5.524, 0.0], [-9.567, 5.524, 0.0], [0.0, 0.0, 45.81]], "sites_fractional": [["Ga", 0.0036, 0.5028, 0.6152], ["Ga", 0.1731, 0.8496, 0.6125], ["Ga", 0.9961, 0.0076, 0.6126], ["Ga", 0.1774, 0.3371, 0.6131], ["Ga", 0.3267, 0.6672, 0.613], ["Ga", 0.3321, 0.1724, 0.613], ["Ga", 0.5079, 0.5146, 0.6123], ["Ga", 0.6723, 0.838, 0.6144], ["Ga", 0.5093, 0.9969, 0.61], ["Ga", 0.6524, 0.3254, 0.6118], ["Ga", 0.8437, 0.6684, 0.6149], ["Ga", 0.834, 0.1814, 0.6129], ["N", 0.1628, 0.6742, 0.5994], ["N", 0.3433, 0.0091, 0.5988], ["N", 0.1659, 0.1671, 0.5981], ["N", 0.3374, 0.5076, 0.5983], ["N", 0.5005, 0.8253, 0.5982], ["N", 0.4953, 0.3404, 0.5983], ["N", 0.6808, 0.6764, 0.5992], ["N", 0.8301, 0.009, 0.5992], ["N", 0.6664, 0.1696, 0.5968], ["N", 0.8313, 0.4952, 0.6009], ["N", 0.0014, 0.8401, 0.5996], ["N", 0.0094, 0.3411, 0.5997], ["Ga", 0.1659, 0.6673, 0.5563], ["Ga", 0.3347, 0.0015, 0.5559], ["Ga", 0.1666, 0.1667, 0.5558], ["Ga", 0.3339, 0.501, 0.556], ["Ga", 0.5002, 0.8311, 0.5557], ["Ga", 0.499, 0.3341, 0.5558], ["Ga", 0.6691, 0.6684, 0.5564], ["Ga", 0.8322, 0.0009, 0.5563], ["Ga", 0.6671, 0.1672, 0.555], ["Ga", 0.8334, 0.4994, 0.5569], ["Ga", 0.9996, 0.8339, 0.5564], ["Ga", 0.0016, 0.3346, 0.5566], ["N", 0.0, 0.5, 0.5418], ["N", 0.1667, 0.8333, 0.5418], ["N", 0.0, 0.0, 0.5418], ["N", 0.1667, 0.3333, 0.5418], ["N", 0.3333, 0.6667, 0.5418], ["N", 0.3333, 0.1667, 0.5418], ["N", 0.5, 0.5, 0.5418], ["N", 0.6667, 0.8333, 0.5418], ["N", 0.5, 0.0, 0.5418], ["N", 0.6667, 0.3333, 0.5418], ["N", 0.8333, 0.6667, 0.5418], ["N", 0.8333, 0.1667, 0.5418], ["Ga", 0.0, 0.5, 0.4991], ["Ga", 0.1667, 0.8333, 0.4991], ["Ga", 0.0, 0.0, 0.4991], ["Ga", 0.1667, 0.3333, 0.4991], ["Ga", 0.3333, 0.6667, 0.4991], ["Ga", 0.3333, 0.1667, 0.4991], ["Ga", 0.5, 0.5, 0.4991], ["Ga", 0.6667, 0.8333, 0.4991], ["Ga", 0.5, 0.0, 0.4991], ["Ga", 0.6667, 0.3333, 0.4991], ["Ga", 0.8333, 0.6667, 0.4991], ["Ga", 0.8333, 0.1667, 0.4991], ["N", 0.1667, 0.6667, 0.4851], ["N", 0.3333, 1.0, 0.4851], ["N", 0.1667, 0.1667, 0.4851], ["N", 0.3333, 0.5, 0.4851], ["N", 0.5, 0.8333, 0.4851], ["N", 0.5, 0.3333, 0.4851], ["N", 0.6667, 0.6667, 0.4851], ["N", 0.8333, 1.0, 0.4851], ["N", 0.6667, 0.1667, 0.4851], ["N", 0.8333, 0.5, 0.4851], ["N", 0.0, 0.8333, 0.4851], ["N", 1.0, 0.3333, 0.4851], ["Ga", 0.1667, 0.6667, 0.4424], ["Ga", 0.3333, 1.0, 0.4424], ["Ga", 0.1667, 0.1667, 0.4424], ["Ga", 0.3333, 0.5, 0.4424], ["Ga", 0.5, 0.8333, 0.4424], ["Ga", 0.5, 0.3333, 0.4424], ["Ga", 0.6667, 0.6667, 0.4424], ["Ga", 0.8333, 1.0, 0.4424], ["Ga", 0.6667, 0.1667, 0.4424], ["Ga", 0.8333, 0.5, 0.4424], ["Ga", 0.0, 0.8333, 0.4424], ["Ga", 1.0, 0.3333, 0.4424], ["N", 0.0, 0.5, 0.4284], ["N", 0.1667, 0.8333, 0.4284], ["N", 0.0, 0.0, 0.4284], ["N", 0.1667, 0.3333, 0.4284], ["N", 0.3333, 0.6667, 0.4284], ["N", 0.3333, 0.1667, 0.4284], ["N", 0.5, 0.5, 0.4284], ["N", 0.6667, 0.8333, 0.4284], ["N", 0.5, 0.0, 0.4284], ["N", 0.6667, 0.3333, 0.4284], ["N", 0.8333, 0.6667, 0.4284], ["N", 0.8333, 0.1667, 0.4284], ["Ga", 0.0, 0.5, 0.3857], ["Ga", 0.1667, 0.8333, 0.3857], ["Ga", 0.0, 0.0, 0.3857], ["Ga", 0.1667, 0.3333, 0.3857], ["Ga", 0.3333, 0.6667, 0.3857], ["Ga", 0.3333, 0.1667, 0.3857], ["Ga", 0.5, 0.5, 0.3857], ["Ga", 0.6667, 0.8333, 0.3857], ["Ga", 0.5, 0.0, 0.3857], ["Ga", 0.6667, 0.3333, 0.3857], ["Ga", 0.8333, 0.6667, 0.3857], ["Ga", 0.8333, 0.1667, 0.3857], ["N", 0.1667, 0.6667, 0.3717], ["N", 0.3333, 1.0, 0.3717], ["N", 0.1667, 0.1667, 0.3717], ["N", 0.3333, 0.5, 0.3717], ["N", 0.5, 0.8333, 0.3717], ["N", 0.5, 0.3333, 0.3717], ["N", 0.6667, 0.6667, 0.3717], ["N", 0.8333, 1.0, 0.3717], ["N", 0.6667, 0.1667, 0.3717], ["N", 0.8333, 0.5, 0.3717], ["N", 0.0, 0.8333, 0.3717], ["N", 1.0, 0.3333, 0.3717], ["H", 0.3333, 1.0, 0.3495], ["H", 0.1667, 0.1667, 0.3495], ["H", 0.3333, 0.5, 0.3495], ["H", 0.5, 0.8333, 0.3495], ["H", 0.6667, 0.6667, 0.3495], ["H", 0.6667, 0.1667, 0.3495], ["H", 0.8333, 0.5, 0.3495], ["H", 0.0, 0.8333, 0.3495], ["H", 1.0, 0.3333, 0.3495], ["Ga", 0.0012, 0.497, 0.9986], ["Ga", 0.1586, 0.8232, 0.9955], ["Ga", 0.011, 0.0035, 0.9962], ["Ga", 0.1679, 0.3412, 0.0014], ["Ga", 0.344, 0.6672, 0.999], ["Ga", 0.3357, 0.1663, 0.0072], ["Ga", 0.4958, 0.4909, 0.9995], ["Ga", 0.6777, 0.8344, 0.0016], ["Ga", 0.5041, 0.9981, 0.007], ["Ga", 0.6743, 0.3263, 0.9986], ["Ga", 0.8208, 0.6545, 0.997], ["Ga", 0.8391, 0.1592, 0.0008], ["N", 0.1719, 0.666, 0.0121], ["N", 0.3309, 0.9939, 0.0119], ["N", 0.1711, 0.1707, 0.014], ["N", 0.3382, 0.5013, 0.0153], ["N", 0.5075, 0.8343, 0.0149], ["N", 0.5065, 0.3289, 0.014], ["N", 0.6612, 0.6581, 0.0143], ["N", 0.8458, 0.9983, 0.0151], ["N", 0.6714, 0.1617, 0.0152], ["N", 0.8344, 0.4965, 0.0134], ["N", 0.9955, 0.8278, 0.0112], ["N", 0.9974, 0.3319, 0.015], ["Ga", 0.167, 0.6662, 0.0553], ["Ga", 0.3311, 0.9971, 0.0576], ["Ga", 0.1642, 0.1668, 0.0572], ["Ga", 0.3345, 0.5007, 0.057], ["Ga", 0.5008, 0.8311, 0.0576], ["Ga", 0.5031, 0.3355, 0.0572], ["Ga", 0.6666, 0.6651, 0.0564], ["Ga", 0.8355, 0.0, 0.0568], ["Ga", 0.6694, 0.1683, 0.0576], ["Ga", 0.8344, 0.5006, 0.0559], ["Ga", 0.9981, 0.8324, 0.0547], ["Ga", 0.9994, 0.334, 0.0569], ["N", 0.0, 0.5, 0.0707], ["N", 0.1667, 0.8333, 0.0707], ["N", 0.0, 0.0, 0.0707], ["N", 0.1667, 0.3333, 0.0707], ["N", 0.3333, 0.6667, 0.0707], ["N", 0.3333, 0.1667, 0.0707], ["N", 0.5, 0.5, 0.0707], ["N", 0.6667, 0.8333, 0.0707], ["N", 0.5, 0.0, 0.0707], ["N", 0.6667, 0.3333, 0.0707], ["N", 0.8333, 0.6667, 0.0707], ["N", 0.8333, 0.1667, 0.0707], ["Ga", 0.0, 0.5, 0.1134], ["Ga", 0.1667, 0.8333, 0.1134], ["Ga", 0.0, 0.0, 0.1134], ["Ga", 0.1667, 0.3333, 0.1134], ["Ga", 0.3333, 0.6667, 0.1134], ["Ga", 0.3333, 0.1667, 0.1134], ["Ga", 0.5, 0.5, 0.1134], ["Ga", 0.6667, 0.8333, 0.1134], ["Ga", 0.5, 0.0, 0.1134], ["Ga", 0.6667, 0.3333, 0.1134], ["Ga", 0.8333, 0.6667, 0.1134], ["Ga", 0.8333, 0.1667, 0.1134], ["N", 0.1667, 0.6667, 0.1274], ["N", 0.3333, 1.0, 0.1274], ["N", 0.1667, 0.1667, 0.1274], ["N", 0.3333, 0.5, 0.1274], ["N", 0.5, 0.8333, 0.1274], ["N", 0.5, 0.3333, 0.1274], ["N", 0.6667, 0.6667, 0.1274], ["N", 0.8333, 1.0, 0.1274], ["N", 0.6667, 0.1667, 0.1274], ["N", 0.8333, 0.5, 0.1274], ["N", 0.0, 0.8333, 0.1274], ["N", 1.0, 0.3333, 0.1274], ["Ga", 0.1667, 0.6667, 0.1701], ["Ga", 0.3333, 1.0, 0.1701], ["Ga", 0.1667, 0.1667, 0.1701], ["Ga", 0.3333, 0.5, 0.1701], ["Ga", 0.5, 0.8333, 0.1701], ["Ga", 0.5, 0.3333, 0.1701], ["Ga", 0.6667, 0.6667, 0.1701], ["Ga", 0.8333, 1.0, 0.1701], ["Ga", 0.6667, 0.1667, 0.1701], ["Ga", 0.8333, 0.5, 0.1701], ["Ga", 0.0, 0.8333, 0.1701], ["Ga", 1.0, 0.3333, 0.1701], ["N", 0.0, 0.5, 0.1841], ["N", 0.1667, 0.8333, 0.1841], ["N", 0.0, 0.0, 0.1841], ["N", 0.1667, 0.3333, 0.1841], ["N", 0.3333, 0.6667, 0.1841], ["N", 0.3333, 0.1667, 0.1841], ["N", 0.5, 0.5, 0.1841], ["N", 0.6667, 0.8333, 0.1841], ["N", 0.5, 0.0, 0.1841], ["N", 0.6667, 0.3333, 0.1841], ["N", 0.8333, 0.6667, 0.1841], ["N", 0.8333, 0.1667, 0.1841], ["Ga", 0.0, 0.5, 0.2268], ["Ga", 0.1667, 0.8333, 0.2268], ["Ga", 0.0, 0.0, 0.2268], ["Ga", 0.1667, 0.3333, 0.2268], ["Ga", 0.3333, 0.6667, 0.2268], ["Ga", 0.3333, 0.1667, 0.2268], ["Ga", 0.5, 0.5, 0.2268], ["Ga", 0.6667, 0.8333, 0.2268], ["Ga", 0.5, 0.0, 0.2268], ["Ga", 0.6667, 0.3333, 0.2268], ["Ga", 0.8333, 0.6667, 0.2268], ["Ga", 0.8333, 0.1667, 0.2268], ["N", 0.1667, 0.6667, 0.2408], ["N", 0.3333, 1.0, 0.2408], ["N", 0.1667, 0.1667, 0.2408], ["N", 0.3333, 0.5, 0.2408], ["N", 0.5, 0.8333, 0.2408], ["N", 0.5, 0.3333, 0.2408], ["N", 0.6667, 0.6667, 0.2408], ["N", 0.8333, 1.0, 0.2408], ["N", 0.6667, 0.1667, 0.2408], ["N", 0.8333, 0.5, 0.2408], ["N", 0.0, 0.8333, 0.2408], ["N", 1.0, 0.3333, 0.2408], ["H", 0.3333, 1.0, 0.263], ["H", 0.1667, 0.1667, 0.263], ["H", 0.3333, 0.5, 0.263], ["H", 0.5, 0.8333, 0.263], ["H", 0.6667, 0.6667, 0.263], ["H", 0.6667, 0.1667, 0.263], ["H", 0.8333, 0.5, 0.263], ["H", 0.0, 0.8333, 0.263], ["H", 1.0, 0.3333, 0.263], ["Sm", 0.4816, 0.7848, 0.6779], ["Y", 0.7254, 0.6846, 0.6804], ["O", 0.7305, 0.7089, 0.7331], ["Y", 0.4801, 0.3906, 0.8086], ["O", 0.4021, 0.5411, 0.7991], ["Sm", 0.4268, 0.368, 0.6794], ["O", 0.1277, 0.1384, 0.8962], ["O", 0.9167, 0.6244, 0.8523], ["O", 0.5915, 0.746, 0.8469], ["Sm", 0.128, 0.7207, 0.6788], ["O", 0.4084, 0.0157, 0.7616], ["O", 0.9413, 0.8255, 0.9097], ["Y", 0.1713, 0.7484, 0.8573], ["O", 0.8463, 0.1351, 0.962], ["O", 0.3245, 0.8454, 0.819], ["O", 0.8777, 0.6604, 0.6564], ["O", 0.9803, 0.4405, 0.7962], ["O", 0.3941, 0.5562, 0.7016], ["O", 0.033, 0.2169, 0.8198], ["O", 0.1242, 0.065, 0.7631], ["O", 0.8253, 0.1141, 0.9013], ["Y", 0.71, 0.8911, 0.7469], ["O", 0.7781, 0.3554, 0.7231], ["O", 0.3907, 0.6936, 0.9604], ["Sm", 0.6299, 0.1442, 0.739], ["O", 0.6989, 0.5222, 0.7978], ["Y", 0.0108, 0.2171, 0.8712], ["O", 0.6493, 0.4789, 0.6975], ["O", 0.7112, 0.836, 0.9631], ["O", 0.0112, 0.5076, 0.6572], ["Sm", 0.8169, 0.1968, 0.8036], ["Y", 0.2013, 0.5749, 0.9328], ["Sm", 0.1247, 0.0336, 0.6824], ["O", 0.4798, 0.183, 0.7114], ["Sm", 0.916, 0.6033, 0.8023], ["O", 0.1684, 0.3869, 0.9639], ["Y", 0.4591, 0.0696, 0.8091], ["O", 0.8242, 0.2231, 0.6519], ["O", 0.1261, 0.8703, 0.7157], ["Sm", 0.0355, 0.1769, 0.7406], ["O", 0.9217, 0.9809, 0.7136], ["Sm", 0.6936, 0.4903, 0.7447], ["O", 0.3565, 0.5293, 0.9124], ["Sm", 0.045, 0.0186, 0.8091], ["O", 0.2407, 0.9611, 0.8735], ["O", 0.3823, 0.2146, 0.9164], ["Sm", 0.4217, 0.5621, 0.8683], ["O", 0.8261, 0.1473, 0.7568], ["Sm", 0.7888, 0.3951, 0.6751], ["O", 0.194, 0.8994, 0.6526], ["Sm", 0.9683, 0.8374, 0.7498], ["O", 0.4681, 0.4495, 0.9598], ["Sm", 0.861, 0.9784, 0.9314], ["O", 0.8278, 0.2476, 0.8517], ["O", 0.9248, 0.6087, 0.7534], ["O", 0.9902, 0.2888, 0.7061], ["O", 0.3195, 0.1682, 0.6542], ["Sm", 0.9418, 0.6407, 0.9295], ["Sm", 0.1663, 0.9683, 0.9192], ["Y", 0.8293, 0.0675, 0.6784], ["Sm", 0.2899, 0.8122, 0.7414], ["O", 0.8613, 0.932, 0.7797], ["O", 0.6885, 0.8441, 0.6565], ["Sm", 0.9828, 0.4376, 0.7445], ["Y", 0.5603, 0.6644, 0.9362], ["O", 0.3181, 0.3613, 0.8484], ["Y", 0.3823, 0.5316, 0.7491], ["O", 0.6686, 0.2827, 0.9603], ["O", 0.1401, 0.8183, 0.9559], ["O", 0.3165, 0.1579, 0.8096], ["Y", 0.1751, 0.4328, 0.8106], ["O", 0.4644, 0.3867, 0.7586], ["O", 0.136, 0.6887, 0.9032], ["O", 0.5446, 0.2735, 0.8472], ["O", 0.6458, 0.9766, 0.7098], ["O", 0.2906, 0.6634, 0.6535], ["O", 0.6494, 0.2321, 0.7841], ["O", 0.4668, 0.7661, 0.7597], ["Y", 0.433, 0.0647, 0.6711], ["O", 0.6797, 0.8267, 0.9022], ["Y", 0.3347, 0.1634, 0.7476], ["O", 0.3569, 0.8644, 0.6984], ["Sm", 0.3349, 0.1855, 0.8672], ["O", 0.1637, 0.3975, 0.761], ["O", 0.6188, 0.5501, 0.8944], ["Sm", 0.8654, 0.2917, 0.9321], ["O", 0.766, 0.5999, 0.9585], ["O", 0.0689, 0.0489, 0.957], ["O", 0.7908, 0.4219, 0.9079], ["O", 0.0367, 0.8228, 0.797], ["Sm", 0.6997, 0.9718, 0.8641], ["Sm", 0.5923, 0.3848, 0.9311], ["O", 0.2261, 0.3482, 0.6518], ["Y", 0.4653, 0.7664, 0.811], ["O", 0.8884, 0.9697, 0.8533], ["Sm", 0.7612, 0.3948, 0.8616], ["O", 0.9783, 0.0273, 0.6522], ["O", 0.9933, 0.5015, 0.9579], ["O", 0.0722, 0.3647, 0.9086], ["O", 0.1512, 0.6021, 0.7185], ["O", 0.6219, 0.9977, 0.8197], ["O", 0.2337, 0.2229, 0.7113], ["Sm", 0.1669, 0.452, 0.6813], ["O", 0.5998, 0.2851, 0.6511], ["Y", 0.7907, 0.7448, 0.8721], ["Y", 0.2368, 0.3044, 0.9302], ["O", 0.5306, 0.9697, 0.649], ["O", 0.541, 0.5516, 0.6516], ["O", 0.2626, 0.602, 0.8459]]}, "structure_after_r2scan": {"lattice_angstrom": [[9.567, 5.524, 0.0], [-9.567, 5.524, 0.0], [0.0, 0.0, 45.81]], "sites_fractional": [["Ga", 0.0018, 0.499, 0.6131], ["Ga", 0.1726, 0.8481, 0.6115], ["Ga", 0.9944, 0.0052, 0.6115], ["Ga", 0.1757, 0.3348, 0.6116], ["Ga", 0.3246, 0.6651, 0.6126], ["Ga", 0.3297, 0.1699, 0.6122], ["Ga", 0.5062, 0.5138, 0.6119], ["Ga", 0.6694, 0.8352, 0.6134], ["Ga", 0.5077, 0.9955, 0.61], ["Ga", 0.6487, 0.3213, 0.6108], ["Ga", 0.8434, 0.6677, 0.6137], ["Ga", 0.8327, 0.1767, 0.611], ["N", 0.1616, 0.6727, 0.5987], ["N", 0.3427, 0.008, 0.5981], ["N", 0.164, 0.1644, 0.5972], ["N", 0.3365, 0.507, 0.5977], ["N", 0.4984, 0.8241, 0.5979], ["N", 0.493, 0.3393, 0.5979], ["N", 0.6798, 0.6748, 0.5986], ["N", 0.8281, 0.0052, 0.5981], ["N", 0.6643, 0.1666, 0.596], ["N", 0.8284, 0.4924, 0.6003], ["N", 0.0014, 0.839, 0.5988], ["N", 0.0078, 0.3378, 0.5984], ["Ga", 0.1661, 0.6674, 0.556], ["Ga", 0.335, 0.0016, 0.5557], ["Ga", 0.1664, 0.1664, 0.5554], ["Ga", 0.334, 0.5012, 0.5557], ["Ga", 0.4999, 0.8312, 0.5557], ["Ga", 0.4985, 0.3342, 0.5557], ["Ga", 0.669, 0.6683, 0.5562], ["Ga", 0.832, 0.0003, 0.5558], ["Ga", 0.6665, 0.1666, 0.5546], ["Ga", 0.8327, 0.499, 0.5566], ["Ga", 0.9998, 0.8339, 0.5561], ["Ga", 0.0015, 0.3341, 0.5559], ["N", 0.0, 0.5, 0.5418], ["N", 0.1667, 0.8333, 0.5418], ["N", 0.0, 0.0, 0.5418], ["N", 0.1667, 0.3333, 0.5418], ["N", 0.3333, 0.6667, 0.5418], ["N", 0.3333, 0.1667, 0.5418], ["N", 0.5, 0.5, 0.5418], ["N", 0.6667, 0.8333, 0.5418], ["N", 0.5, 0.0, 0.5418], ["N", 0.6667, 0.3333, 0.5418], ["N", 0.8333, 0.6667, 0.5418], ["N", 0.8333, 0.1667, 0.5418], ["Ga", 0.0, 0.5, 0.4991], ["Ga", 0.1667, 0.8333, 0.4991], ["Ga", 0.0, 0.0, 0.4991], ["Ga", 0.1667, 0.3333, 0.4991], ["Ga", 0.3333, 0.6667, 0.4991], ["Ga", 0.3333, 0.1667, 0.4991], ["Ga", 0.5, 0.5, 0.4991], ["Ga", 0.6667, 0.8333, 0.4991], ["Ga", 0.5, 0.0, 0.4991], ["Ga", 0.6667, 0.3333, 0.4991], ["Ga", 0.8333, 0.6667, 0.4991], ["Ga", 0.8333, 0.1667, 0.4991], ["N", 0.1667, 0.6667, 0.4851], ["N", 0.3333, 1.0, 0.4851], ["N", 0.1667, 0.1667, 0.4851], ["N", 0.3333, 0.5, 0.4851], ["N", 0.5, 0.8333, 0.4851], ["N", 0.5, 0.3333, 0.4851], ["N", 0.6667, 0.6667, 0.4851], ["N", 0.8333, 1.0, 0.4851], ["N", 0.6667, 0.1667, 0.4851], ["N", 0.8333, 0.5, 0.4851], ["N", 0.0, 0.8333, 0.4851], ["N", 1.0, 0.3333, 0.4851], ["Ga", 0.1667, 0.6667, 0.4424], ["Ga", 0.3333, 1.0, 0.4424], ["Ga", 0.1667, 0.1667, 0.4424], ["Ga", 0.3333, 0.5, 0.4424], ["Ga", 0.5, 0.8333, 0.4424], ["Ga", 0.5, 0.3333, 0.4424], ["Ga", 0.6667, 0.6667, 0.4424], ["Ga", 0.8333, 1.0, 0.4424], ["Ga", 0.6667, 0.1667, 0.4424], ["Ga", 0.8333, 0.5, 0.4424], ["Ga", 0.0, 0.8333, 0.4424], ["Ga", 1.0, 0.3333, 0.4424], ["N", 0.0, 0.5, 0.4284], ["N", 0.1667, 0.8333, 0.4284], ["N", 0.0, 0.0, 0.4284], ["N", 0.1667, 0.3333, 0.4284], ["N", 0.3333, 0.6667, 0.4284], ["N", 0.3333, 0.1667, 0.4284], ["N", 0.5, 0.5, 0.4284], ["N", 0.6667, 0.8333, 0.4284], ["N", 0.5, 0.0, 0.4284], ["N", 0.6667, 0.3333, 0.4284], ["N", 0.8333, 0.6667, 0.4284], ["N", 0.8333, 0.1667, 0.4284], ["Ga", 0.0, 0.5, 0.3857], ["Ga", 0.1667, 0.8333, 0.3857], ["Ga", 0.0, 0.0, 0.3857], ["Ga", 0.1667, 0.3333, 0.3857], ["Ga", 0.3333, 0.6667, 0.3857], ["Ga", 0.3333, 0.1667, 0.3857], ["Ga", 0.5, 0.5, 0.3857], ["Ga", 0.6667, 0.8333, 0.3857], ["Ga", 0.5, 0.0, 0.3857], ["Ga", 0.6667, 0.3333, 0.3857], ["Ga", 0.8333, 0.6667, 0.3857], ["Ga", 0.8333, 0.1667, 0.3857], ["N", 0.1667, 0.6667, 0.3717], ["N", 0.3333, 1.0, 0.3717], ["N", 0.1667, 0.1667, 0.3717], ["N", 0.3333, 0.5, 0.3717], ["N", 0.5, 0.8333, 0.3717], ["N", 0.5, 0.3333, 0.3717], ["N", 0.6667, 0.6667, 0.3717], ["N", 0.8333, 1.0, 0.3717], ["N", 0.6667, 0.1667, 0.3717], ["N", 0.8333, 0.5, 0.3717], ["N", 0.0, 0.8333, 0.3717], ["N", 1.0, 0.3333, 0.3717], ["H", 0.3333, 1.0, 0.3495], ["H", 0.1667, 0.1667, 0.3495], ["H", 0.3333, 0.5, 0.3495], ["H", 0.5, 0.8333, 0.3495], ["H", 0.6667, 0.6667, 0.3495], ["H", 0.6667, 0.1667, 0.3495], ["H", 0.8333, 0.5, 0.3495], ["H", 0.0, 0.8333, 0.3495], ["H", 1.0, 0.3333, 0.3495], ["Ga", 0.997, 0.4956, 0.9983], ["Ga", 0.1538, 0.8212, 0.996], ["Ga", 0.0091, 0.0035, 0.9966], ["Ga", 0.1652, 0.3421, 0.0016], ["Ga", 0.3376, 0.6674, 0.9996], ["Ga", 0.3333, 0.1662, 0.0069], ["Ga", 0.4935, 0.4914, 0.0008], ["Ga", 0.6742, 0.8343, 0.0024], ["Ga", 0.5022, 0.9989, 0.0065], ["Ga", 0.6699, 0.325, 0.9992], ["Ga", 0.818, 0.6545, 0.9966], ["Ga", 0.8374, 0.1579, 0.0012], ["N", 0.1668, 0.6643, 0.0125], ["N", 0.3284, 0.9935, 0.0121], ["N", 0.169, 0.1714, 0.014], ["N", 0.3353, 0.5026, 0.0156], ["N", 0.5035, 0.834, 0.0149], ["N", 0.5037, 0.3287, 0.0145], ["N", 0.6597, 0.6587, 0.0146], ["N", 0.8434, 0.9967, 0.0155], ["N", 0.67, 0.1614, 0.0154], ["N", 0.8311, 0.4962, 0.0132], ["N", 0.9924, 0.8276, 0.0116], ["N", 0.9946, 0.3318, 0.0152], ["Ga", 0.166, 0.6657, 0.0554], ["Ga", 0.3308, 0.9969, 0.0574], ["Ga", 0.164, 0.1669, 0.0571], ["Ga", 0.3339, 0.5008, 0.0571], ["Ga", 0.5003, 0.8313, 0.0575], ["Ga", 0.5027, 0.3351, 0.0574], ["Ga", 0.6668, 0.6654, 0.0565], ["Ga", 0.8354, 0.9999, 0.057], ["Ga", 0.6691, 0.168, 0.0576], ["Ga", 0.834, 0.5006, 0.0556], ["Ga", 0.9974, 0.8321, 0.0547], ["Ga", 0.9989, 0.3341, 0.0569], ["N", 0.0, 0.5, 0.0707], ["N", 0.1667, 0.8333, 0.0707], ["N", 0.0, 0.0, 0.0707], ["N", 0.1667, 0.3333, 0.0707], ["N", 0.3333, 0.6667, 0.0707], ["N", 0.3333, 0.1667, 0.0707], ["N", 0.5, 0.5, 0.0707], ["N", 0.6667, 0.8333, 0.0707], ["N", 0.5, 0.0, 0.0707], ["N", 0.6667, 0.3333, 0.0707], ["N", 0.8333, 0.6667, 0.0707], ["N", 0.8333, 0.1667, 0.0707], ["Ga", 0.0, 0.5, 0.1134], ["Ga", 0.1667, 0.8333, 0.1134], ["Ga", 0.0, 0.0, 0.1134], ["Ga", 0.1667, 0.3333, 0.1134], ["Ga", 0.3333, 0.6667, 0.1134], ["Ga", 0.3333, 0.1667, 0.1134], ["Ga", 0.5, 0.5, 0.1134], ["Ga", 0.6667, 0.8333, 0.1134], ["Ga", 0.5, 0.0, 0.1134], ["Ga", 0.6667, 0.3333, 0.1134], ["Ga", 0.8333, 0.6667, 0.1134], ["Ga", 0.8333, 0.1667, 0.1134], ["N", 0.1667, 0.6667, 0.1274], ["N", 0.3333, 1.0, 0.1274], ["N", 0.1667, 0.1667, 0.1274], ["N", 0.3333, 0.5, 0.1274], ["N", 0.5, 0.8333, 0.1274], ["N", 0.5, 0.3333, 0.1274], ["N", 0.6667, 0.6667, 0.1274], ["N", 0.8333, 1.0, 0.1274], ["N", 0.6667, 0.1667, 0.1274], ["N", 0.8333, 0.5, 0.1274], ["N", 0.0, 0.8333, 0.1274], ["N", 1.0, 0.3333, 0.1274], ["Ga", 0.1667, 0.6667, 0.1701], ["Ga", 0.3333, 1.0, 0.1701], ["Ga", 0.1667, 0.1667, 0.1701], ["Ga", 0.3333, 0.5, 0.1701], ["Ga", 0.5, 0.8333, 0.1701], ["Ga", 0.5, 0.3333, 0.1701], ["Ga", 0.6667, 0.6667, 0.1701], ["Ga", 0.8333, 1.0, 0.1701], ["Ga", 0.6667, 0.1667, 0.1701], ["Ga", 0.8333, 0.5, 0.1701], ["Ga", 0.0, 0.8333, 0.1701], ["Ga", 1.0, 0.3333, 0.1701], ["N", 0.0, 0.5, 0.1841], ["N", 0.1667, 0.8333, 0.1841], ["N", 0.0, 0.0, 0.1841], ["N", 0.1667, 0.3333, 0.1841], ["N", 0.3333, 0.6667, 0.1841], ["N", 0.3333, 0.1667, 0.1841], ["N", 0.5, 0.5, 0.1841], ["N", 0.6667, 0.8333, 0.1841], ["N", 0.5, 0.0, 0.1841], ["N", 0.6667, 0.3333, 0.1841], ["N", 0.8333, 0.6667, 0.1841], ["N", 0.8333, 0.1667, 0.1841], ["Ga", 0.0, 0.5, 0.2268], ["Ga", 0.1667, 0.8333, 0.2268], ["Ga", 0.0, 0.0, 0.2268], ["Ga", 0.1667, 0.3333, 0.2268], ["Ga", 0.3333, 0.6667, 0.2268], ["Ga", 0.3333, 0.1667, 0.2268], ["Ga", 0.5, 0.5, 0.2268], ["Ga", 0.6667, 0.8333, 0.2268], ["Ga", 0.5, 0.0, 0.2268], ["Ga", 0.6667, 0.3333, 0.2268], ["Ga", 0.8333, 0.6667, 0.2268], ["Ga", 0.8333, 0.1667, 0.2268], ["N", 0.1667, 0.6667, 0.2408], ["N", 0.3333, 1.0, 0.2408], ["N", 0.1667, 0.1667, 0.2408], ["N", 0.3333, 0.5, 0.2408], ["N", 0.5, 0.8333, 0.2408], ["N", 0.5, 0.3333, 0.2408], ["N", 0.6667, 0.6667, 0.2408], ["N", 0.8333, 1.0, 0.2408], ["N", 0.6667, 0.1667, 0.2408], ["N", 0.8333, 0.5, 0.2408], ["N", 0.0, 0.8333, 0.2408], ["N", 1.0, 0.3333, 0.2408], ["H", 0.3333, 1.0, 0.263], ["H", 0.1667, 0.1667, 0.263], ["H", 0.3333, 0.5, 0.263], ["H", 0.5, 0.8333, 0.263], ["H", 0.6667, 0.6667, 0.263], ["H", 0.6667, 0.1667, 0.263], ["H", 0.8333, 0.5, 0.263], ["H", 0.0, 0.8333, 0.263], ["H", 1.0, 0.3333, 0.263], ["Sm", 0.4723, 0.7724, 0.6796], ["Y", 0.7284, 0.6895, 0.679], ["O", 0.6977, 0.6933, 0.733], ["Y", 0.4619, 0.3826, 0.8091], ["O", 0.3893, 0.5376, 0.7986], ["Sm", 0.4228, 0.3626, 0.679], ["O", 0.1032, 0.1272, 0.8963], ["O", 0.9204, 0.6314, 0.8565], ["O", 0.5798, 0.743, 0.8445], ["Sm", 0.1161, 0.7079, 0.6774], ["O", 0.3875, 0.0152, 0.7608], ["O", 0.9278, 0.8198, 0.907], ["Y", 0.1589, 0.7411, 0.8563], ["O", 0.8448, 0.1282, 0.9629], ["O", 0.2889, 0.8279, 0.8124], ["O", 0.8818, 0.6675, 0.6546], ["O", 0.9709, 0.4323, 0.7979], ["O", 0.3844, 0.5449, 0.702], ["O", 0.0101, 0.2092, 0.8208], ["O", 0.1085, 0.04, 0.7604], ["O", 0.8047, 0.0974, 0.9022], ["Y", 0.6849, 0.8768, 0.7469], ["O", 0.7603, 0.3366, 0.7211], ["O", 0.3729, 0.6937, 0.9604], ["Sm", 0.603, 0.1247, 0.7379], ["O", 0.6817, 0.5139, 0.8195], ["Y", 0.9842, 0.2049, 0.871], ["O", 0.659, 0.4828, 0.6938], ["O", 0.692, 0.8314, 0.9635], ["O", 0.0075, 0.4947, 0.6541], ["Sm", 0.7934, 0.19, 0.8051], ["Y", 0.1874, 0.5661, 0.9326], ["Sm", 0.1139, 0.0232, 0.6827], ["O", 0.4653, 0.1947, 0.7107], ["Sm", 0.8959, 0.5878, 0.8054], ["O", 0.1587, 0.3861, 0.9642], ["Y", 0.4292, 0.0585, 0.8088], ["O", 0.8186, 0.2108, 0.6496], ["O", 0.0968, 0.8427, 0.7143], ["Sm", 0.0087, 0.1555, 0.7419], ["O", 0.8998, 0.9577, 0.7113], ["Sm", 0.6678, 0.4625, 0.7406], ["O", 0.3427, 0.5129, 0.9137], ["Sm", 0.0377, 0.0162, 0.8092], ["O", 0.2301, 0.9565, 0.8689], ["O", 0.3594, 0.1984, 0.9182], ["Sm", 0.4159, 0.5569, 0.8685], ["O", 0.8057, 0.147, 0.757], ["Sm", 0.7877, 0.3823, 0.6733], ["O", 0.1965, 0.8959, 0.6514], ["Sm", 0.9398, 0.8166, 0.7491], ["O", 0.4586, 0.4509, 0.9616], ["Sm", 0.8516, 0.9622, 0.9305], ["O", 0.7972, 0.2345, 0.8542], ["O", 0.8927, 0.5851, 0.7553], ["O", 0.9624, 0.2647, 0.7043], ["O", 0.3127, 0.1605, 0.6528], ["Sm", 0.9268, 0.6299, 0.9259], ["Sm", 0.1624, 0.9535, 0.9188], ["Y", 0.8177, 0.0564, 0.6772], ["Sm", 0.2581, 0.799, 0.7445], ["O", 0.8535, 0.9436, 0.7769], ["O", 0.6821, 0.8405, 0.6548], ["Sm", 0.9612, 0.418, 0.7459], ["Y", 0.534, 0.6611, 0.9392], ["O", 0.2929, 0.3531, 0.8455], ["Y", 0.3669, 0.5266, 0.7494], ["O", 0.6502, 0.2715, 0.9611], ["O", 0.1311, 0.809, 0.9569], ["O", 0.2946, 0.1571, 0.8038], ["Y", 0.1633, 0.4223, 0.8116], ["O", 0.4535, 0.3898, 0.7598], ["O", 0.1458, 0.7037, 0.9035], ["O", 0.5081, 0.2345, 0.8442], ["O", 0.6388, 0.9678, 0.7091], ["O", 0.2841, 0.6566, 0.6526], ["O", 0.6283, 0.2446, 0.7824], ["O", 0.4499, 0.7606, 0.7593], ["Y", 0.4221, 0.0569, 0.671], ["O", 0.6491, 0.7934, 0.9013], ["Y", 0.3197, 0.1659, 0.7489], ["O", 0.3493, 0.8653, 0.7008], ["Sm", 0.3166, 0.1844, 0.8687], ["O", 0.1506, 0.3823, 0.762], ["O", 0.6001, 0.5096, 0.8854], ["Sm", 0.8461, 0.2795, 0.9323], ["O", 0.7601, 0.6025, 0.9584], ["O", 0.0663, 0.0462, 0.9574], ["O", 0.7724, 0.4129, 0.9082], ["O", 0.0058, 0.8083, 0.7972], ["Sm", 0.6668, 0.9611, 0.8648], ["Sm", 0.574, 0.3787, 0.9316], ["O", 0.226, 0.3429, 0.6496], ["Y", 0.4395, 0.7556, 0.8105], ["O", 0.8634, 0.9614, 0.8533], ["Sm", 0.7206, 0.3943, 0.8605], ["O", 0.9709, 0.0214, 0.6508], ["O", 0.984, 0.4972, 0.9578], ["O", 0.058, 0.3577, 0.9081], ["O", 0.1349, 0.5856, 0.7187], ["O", 0.5883, 0.987, 0.8186], ["O", 0.2164, 0.2224, 0.7112], ["Sm", 0.1544, 0.4311, 0.6819], ["O", 0.5912, 0.2738, 0.6495], ["Y", 0.7746, 0.7355, 0.8678], ["Y", 0.2084, 0.2854, 0.9312], ["O", 0.5213, 0.966, 0.6491], ["O", 0.5407, 0.5556, 0.651], ["O", 0.2574, 0.6058, 0.8448]]}, "definitions": "The barrier for holes is the channel's valence edge less the insulator's, and that for electrons is the insulator's conduction edge less the channel's. By our own rule, the glass's valence edge passes over one filled level for every 20 anions, which in oxides usually puts it 0.2 to 0.7 eV under the highest, and with nitrogen can put it further. Its conduction edge passes over up to as many empty levels that are spread over fewer than ten atoms.", "notes_on_the_results": {"known_limit": "Against 12 measured cases on GaN and SiC, ten of this method's conduction edges were within about 0.8 eV, as often high as low. MgO's was about 3 eV too low, and that of an oxide of Al and Ti 1.5 eV too high. So a change in the barrier for electrons between insulators was no better than predicting none. Where our DFT code holds a lanthanide's 4f shell in the core, it uses pslibrary's PAW files with an added f projector. That projector was set by agreement with VASP, so a repeat in VASP isn't wholly independent. "}, "run_times": ["r²SCAN and HSE06 on the channel's crystal in our DFT code (4 atoms): 11 s on 16 vCPUs (Intel Xeon).", "melt, quench and vibrations of the glass with PET-MAD, 6 runs (100 atoms): 1,349 to 2,291 s each on 4 vCPUs (AMD EPYC).", "r²SCAN relaxation of the glass in our DFT code, 6 runs (100 atoms): 119 to 836 s each on 16 vCPUs (AMD EPYC, Intel Xeon).", "levels of the glass in our DFT code, once with HSE06 and twice with dielectric-dependent PBE0, 6 runs (100 atoms): 245 to 994 s each on 16 vCPUs (AMD EPYC, Intel Xeon).", "melt and quench of the insulator on the channel with PET-MAD, 10 runs (277 atoms): 1,003 to 1,555 s each on 16 vCPUs (AMD EPYC).", "r²SCAN relaxation of the stack in our DFT code, 10 runs (367 atoms): 505 to 1,179 s each on 16 vCPUs (AMD EPYC, Intel Xeon)."]}